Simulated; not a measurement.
{"property": "migration barrier of a dopant or an impurity", "host": "TiN", "host_structure": "rock-salt", "guest": "Zr", "defect": "Zr on a site of Ti, paired with a vacancy of Ti", "definition": "The highest point of the lowest path that was found on which the guest can travel without end in at least one direction, counted from the defect's lowest form (a form is a relaxed local minimum). As for diffusion in equilibrium, the path needn't pass through that form, though a guest that starts there has to get out of it first. Only paths on which the vacancy stays within 4.3 Å of the guest's site count, so the path has any way that the vacancy needs round the guest as well as their exchange. At most one host atom may be on a site of another element, and it has to stay near the guest. It leaves out the energy to form the vacancy.", "method": "Plane-wave PAW DFT in our DFT code, on the host's r²SCAN lattice, with the supercell fixed and all atoms free. Forms were relaxed from many starts and joined by climbing-image elastic bands, in r²SCAN at 420 eV, in 128 sites with 2×2×2 k-points. In all it took 9 relaxations and 8 bands in r²SCAN. r²SCAN's barrier is from single points on the deciding structures, at 520 eV with 4×4×4 k-points. It has no spin polarisation. There is no zero-point, thermal, spin–orbit or added dispersion term.", "known_errors": "r²SCAN missed 10 measured activation energies of solutes in Cu and Al by 0.23 eV on average (at worst 0.56 too low). No other host was checked. The search can miss a lower form or path. A second one, with other random starts and twice the effort, moved 3 of 97 barriers by over 0.1 eV. VASP, on the same structures, came within 0.02 eV of 18 r²SCAN barriers of closed-shell defects in hosts with a gap, on average, and 0.11 at worst.", "migration_barrier_eV": {"r2SCAN": 4.48}, "r2SCAN_barrier_is_for_travel": "in all three dimensions", "highest_hop_in_which_the_guest_moves": {"top_over_the_lowest_form_eV": {"r2SCAN": 4.48}, "top_over_its_own_lower_end_in_r2SCAN_as_relaxed_eV": 4.53}, "directions": {"about": "These are r²SCAN's as relaxed, and those by extent count from form A. Directions and planes are in the conventional cell, and stand for their equivalents, which together may span more dimensions than one path does. All but the lowest had a lighter search, and so are upper bounds.", "r2SCAN_barriers_by_extent_of_travel_eV": {"in all three dimensions": 4.53}}, "path": {"about": "Structures and energies here are r²SCAN's as relaxed, before the final single points, and energies count from form A. A letter stands for all of a form's copies by symmetry, and a hop may be taken either way. Up to five of the lowest forms are listed, with those on the path. Other atoms than those named may lie well off their sites.", "forms": {"A": {"r2SCAN_energy_eV": 0.0, "is": "Zr on a site of Ti, with a site of Ti empty 3.0 Å from its own. Nearest to the guest are 6 N at 2.14 to 2.22 Å."}, "B": {"r2SCAN_energy_eV": 0.25, "is": "Zr on a site of Ti, with a site of Ti empty 4.2 Å from its own. Nearest to the guest are 6 N at 2.16 to 2.18 Å."}}, "hops": [{"hop": 1, "between": ["A", "A"], "largest_moves": "Zr by 2.8 Å", "r2SCAN_energies_along_it_eV": [0.0, 0.8, 3.28, 4.53, 3.68, 1.97, 0.51, 0.0], "is_the_highest": true}, {"hop": 2, "between": ["A", "A"], "largest_moves": "Ti by 2.9 Å", "r2SCAN_energies_along_it_eV": [0.0, 0.56, 2.06, 3.46, 3.87, 3.46, 2.07, 0.56, 0.0]}], "a_sequence_of_hops_that_repeats": [1, 2], "at_the_highest_saddle": "Nearest to the guest are 2 N at 1.97 Å."}, "r2SCAN_as_relaxed_by_sites_in_the_supercell_eV": {"128": 4.53}, "structures": {"about": "The cells are the host's r²SCAN ones. The atoms are those within 4.5 Å of the guest, in Å from it, as r²SCAN relaxed them. The saddle needn't lie beside the lowest form.", "space_group": "Fm-3m (225)", "conventional_cell_ang": [[4.233, 0.0, 0.0], [0.0, 4.233, 0.0], [0.0, 0.0, 4.233]], "supercell_ang": [[0.0, 8.465, 8.465], [8.465, 0.0, 8.465], [8.465, 8.465, 0.0]], "lowest_form": ["Zr 0.00 0.00 0.00", "N -0.14 2.14 0.00", "N 2.14 -0.14 0.00", "N -0.05 -0.05 2.18", "N -0.05 -0.05 -2.18", "N -0.05 -2.22 0.00", "N -2.22 -0.05 0.00", "Ti 0.00 2.10 -2.10", "Ti 0.00 2.10 2.10", "Ti 2.10 0.00 2.10", "Ti 2.10 0.00 -2.10", "Ti 2.09 -2.23 0.00", "Ti -0.05 -2.19 2.14", "Ti -0.05 -2.19 -2.14", "Ti -2.19 -0.04 -2.14", "Ti -2.23 2.09 0.00", "Ti -2.19 -0.05 2.14", "Ti -2.19 -2.19 0.00", "N 2.06 2.06 -2.18", "N 2.06 2.06 2.18", "N 2.07 -2.17 2.12", "N -2.17 2.07 2.12", "N 2.07 -2.17 -2.12", "N -2.17 2.07 -2.12", "N -2.17 -2.17 2.12", "N -2.17 -2.17 -2.12", "Ti 4.15 0.00 0.00", "Ti 0.00 4.15 0.00", "Ti -0.05 -0.05 4.23", "Ti -0.05 -0.05 -4.24", "Ti -0.05 -4.29 0.00", "Ti -4.29 -0.05 0.00"], "highest_saddle": ["Zr 0.00 0.00 0.00", "N -1.39 1.39 0.00", "N 1.39 -1.39 0.00", "N -1.00 -1.00 2.02", "N 1.00 1.00 -2.03", "N 1.00 1.00 2.03", "N -1.00 -1.00 -2.03", "Ti -1.15 1.15 2.21", "Ti 1.15 -1.15 2.21", "Ti -1.15 1.15 -2.21", "Ti 1.15 -1.15 -2.21", "N -1.04 -3.24 0.00", "N -3.24 -1.04 0.00", "N 1.04 3.24 0.00", "N 3.24 1.04 0.00", "Ti -3.28 1.04 0.00", "Ti -1.04 3.28 0.00", "Ti 3.28 -1.04 0.00", "Ti 1.04 -3.28 0.00", "Ti -3.13 -1.05 2.05", "Ti -1.05 -3.13 2.05", "Ti 1.05 3.13 -2.05", "Ti 3.13 1.05 -2.05", "Ti 3.13 1.05 2.05", "Ti 1.05 3.13 2.05", "Ti -3.13 -1.05 -2.05", "Ti -1.05 -3.13 -2.05", "N -3.22 1.07 2.13", "N 1.08 -3.22 2.13", "N -1.07 3.22 -2.13", "N 3.22 -1.07 -2.13", "N -1.08 3.22 2.13", "N 3.22 -1.08 2.13", "N -3.22 1.08 -2.13", "N 1.08 -3.22 -2.13", "Ti -3.13 -3.13 0.00", "Ti 3.13 3.13 0.00", "Ti -1.05 -1.05 4.20", "Ti 1.05 1.05 -4.21", "Ti 1.05 1.05 4.21", "Ti -1.05 -1.05 -4.21"]}, "warnings_in_any_run_including_those_set_aside": {"cutoff_below_recommended": "The cutoff of 420 eV is below the recommended 500 eV.", "neb_electronic_states": "The barrier may be based on energies from two different electronic states."}, "run_times": ["a stretch of the search, which is many r²SCAN relaxations and elastic bands, in our DFT code, 2 runs (127 atoms): 1,309 to 4,560 s each on 16 vCPUs (AMD EPYC).", "r²SCAN single point, at the higher cutoff and on the finer mesh, in our DFT code, 3 runs (127 atoms): 354 to 409 s each on 16 vCPUs (AMD EPYC)."]}